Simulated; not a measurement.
{"formula": "Ra2PoSe2", "space_group": "I4/mmm", "property": "effective masses", "method": {"name": "r²SCAN+rVV10 without spin–orbit coupling or phonons, as the bare bands' conductivity masses, averaged over each edge's carriers at 300 K", "program": "The DFT code and BoltzTraP2 26.3.1", "known_error": "Without spin–orbit coupling, masses in compounds of Tl, Pb, Bi, Po or At can be far off, and in our tests on two lead chalcogenides were about four times the measured ones or more."}, "notes": ["A carrier's mass is the harmonic mean over directions.", "The distance to the next band is the least at one k-point, among the states within 0.1 eV of the edge.", "Spin–orbit coupling on its heavy atoms can change the masses markedly.", "Coordinates of k are in the reciprocal axes of the conventional cell.", "The remaining notes are on the crystal's structure and ground state.", "Nearly all the compounds of Po and Ra from which the hull is built are copies of like elements' compounds, so a missing competing phase is likelier than usual.", "Without spin–orbit coupling, the gap in r²SCAN+rVV10 of a compound of Pb, Bi or Po can be far wider than the real one, as it is in PbTe and Bi₂Te₃.", "With spin–orbit coupling a gap in r²SCAN+rVV10 is usually too narrow, so it needn't be nearer the real one than the gap without."], "caution": "Some of these results are doubtful; see the notes after them.", "structure": {"cell": {"a": 4.686, "c": 17.106}, "sites": [["Ra", "4e", 0, 0, 0.3648], ["Po", "2a", 0, 0, 0], ["Se", "4e", 0, 0, 0.1707]], "relaxed_in": "r²SCAN+rVV10", "starting_structure": "a guess, made by putting other elements into another crystal's structure, with its cell estimated from like compounds, by learned potentials and a fit to DFT's volumes"}, "values": {"electron_mass_mₑ": 0.61, "electron_masses_by_direction_mₑ": {"in the ab plane": 0.83, "along c": 0.4}, "electron_density_of_states_mass_mₑ": 0.64, "effective_density_of_conduction_states_at_300_K_per_cm3": 1.3e+19, "conduction_bottom_at": "zone-boundary point k = (0, 0, 1)", "distance_to_the_next_conduction_band_eV": 0.28, "hole_mass_mₑ": 0.64, "hole_masses_by_direction_mₑ": {"in the ab plane": 0.46, "along c": 3.2}, "hole_density_of_states_mass_mₑ": 2.7, "effective_density_of_valence_states_at_300_K_per_cm3": 1.1e+20, "valence_top_at": "near k = (0.42, 0, 0)", "distance_to_the_next_valence_band_eV": 0.56}, "ground_state": {"method": "r²SCAN+rVV10", "program": "dft", "energy_above_hull_meV_per_atom": 31, "magnetic_order": "none"}, "notes_on_the_results": {"notes": ["With spin–orbit coupling the valence top is at Γ, so the holes' masses may differ from these."]}, "run_times": {"this_property": ["r²SCAN+rVV10 single point with band energies, 3 runs (5 atoms, 75 k-points): from 23 s (bands at 1 k-point) to 53 s (bands at 141 k-points) on 4 vCPUs (Intel Xeon), summing to 1.8 min.", "r²SCAN+rVV10 single point with band energies, 4 runs (5 atoms, 75 k-points): from 13 s (bands at 248 k-points) to 38 s (bands at 320 k-points) on 16 vCPUs (Intel Xeon), summing to 93 s.", "BoltzTraP2, band interpolation and Boltzmann transport (5 atoms, 4 bands, 592 irreducible k-points): 29 s on 4 vCPUs (AMD EPYC).", "Together these used 34 vCPU-minutes."]}}